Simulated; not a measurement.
{"formula": "VMnB2", "space_group": "Amm2", "property": "relaxed structure and formation energy", "method": {"name": "r²SCAN", "program": "dft", "known_error": "On magnetic metals in our tests, it missed measured formation enthalpies by 0.08 eV per atom and volumes by 2% on average. Its competing phases and elements may have used any of our builds. Put on one zero, their energies agreed within 0.13 meV per atom in nine of ten, but about one magnetic run in fifty ended in another state."}, "notes": ["A learned potential took the relaxation's first steps, and DFT finished it. No distortion of lower symmetry was looked for, except any that an order of spins or orbitals brings, so the crystal may be unstable against one.", "The hull is built from a list of measured and predicted phases of these elements, in the same method. Most of those were relaxed by a learned potential and then loosely by DFT, which in a few left the potential's cell as it was.", "In our tests the cohesive energies of 22 transition metals missed by 0.4 eV per atom on average, and a compound carries its elements' errors in proportion.", "The states at the Fermi level are averaged over about 0.1 eV.", "A label such as B1 counts that element's sites, in the structure's order.", "The formation energy is relative to bcc V, antiferromagnetic δ-Mn (lower in r²SCAN than its usual form) and α-rhombohedral B.", "Our list of phases has no other structure of this formula, so none was compared.", "r²SCAN can give a metal moments that are too large, or that the real one lacks, and can choose the wrong order."], "structure": {"cell": {"a": 2.948, "b": 3.037, "c": 7.857}, "sites": [["V", "2a", 0, 0, 0], ["Mn", "2b", 0.5, 0, 0.2906], ["B", "2a", 0, 0, 0.7102], ["B", "2b", 0.5, 0, 0.582]], "relaxed_in": "r²SCAN", "before_relaxation": {"source": "a calculated one from the Alexandria database", "space_group": "Amm2", "cell": {"a": 2.946, "b": 3.026, "c": 7.807}, "sites": [["V", "2a", 0, 0, 0], ["Mn", "2b", 0.5, 0, 0.2906], ["B", "2a", 0, 0, 0.7119], ["B", "2b", 0.5, 0, 0.5835]]}}, "values": {"formation_energy_eV_per_atom": -0.644, "energy_above_hull_meV_per_atom": 49, "cohesive_energy_eV_per_atom": 5.71, "band_gap_eV": 0.0, "states_at_fermi_level_per_eV_per_atom": 0.31, "unenhanced_sommerfeld_coefficient_mJ_per_K2_per_mol_of_atoms": 0.74, "density_g_per_cm3": 6.02, "volume_Å3_per_atom": 8.79, "magnetic_order": "ferromagnetic", "kind_of_order_is_decided_in_this_method": true, "net_moment_μB_per_formula_unit": 2.1, "dimensions_of_bonding": 3, "is_polar": true, "nearest_neighbours_Å": {"B–B": 1.79, "Mn–B": 2.21, "V–B": 2.21}, "neighbours": {"V": "7 B (4 at 2.21, 2 at 2.24 and 1 at 2.28 Å), 6 Mn (4 at 2.68 and 2 at 2.72 Å) and 4 V (2 at 2.95 and 2 at 3.04 Å)", "Mn": "7 B (4 at 2.21, 2 at 2.23 and 1 at 2.29 Å), 6 V (4 at 2.68 and 2 at 2.72 Å) and 4 Mn (2 at 2.95 and 2 at 3.04 Å)", "B1": "2 B at 1.79 Å (111° apart), 4 Mn at 2.21 Å and 3 V (2 at 2.24 and 1 at 2.28 Å)", "B2": "2 B at 1.79 Å (111° apart), 4 V at 2.21 Å and 3 Mn (2 at 2.23 and 1 at 2.29 Å)"}, "lowest_mixture_of_other_formulas": [{"formula": "MnB", "space_group": "Pnma", "share_of_atoms": 0.5, "formation_energy_eV_per_atom": -0.468, "structure_is_from": "the Materials Project"}, {"formula": "VB", "space_group": "Cmcm", "share_of_atoms": 0.5, "formation_energy_eV_per_atom": -0.917, "structure_is_from": "the Materials Project"}], "energy_above_that_mixture_meV_per_atom": 49}, "run_times": {"relaxation_and_ground_state": ["The learned potential PET-OMat, first guess at the structure, which DFT may not use (4 atoms): 8 s on 4 vCPUs (AMD EPYC).", "r²SCAN single point, 16 runs: from 3 s (4 atoms, 256 k-points, spin-polarised) to 12 s (8 atoms, 432 k-points, spin-polarised, light settings) on 4 vCPUs, summing to 1.9 min.", "r²SCAN single point, 5 runs (spin-polarised): from 7 s (16 atoms, 225 k-points, light settings) to 16 s (16 atoms, 288 k-points, light settings) on 16 vCPUs, summing to 55 s.", "r²SCAN relaxation, 5 runs (spin-polarised): from 9 s (4 atoms, 1,056 k-points, 6 steps) to 45 s (8 atoms, 560 k-points, 7 steps) on 16 vCPUs, summing to 1.8 min.", "r²SCAN single point, 2 runs (4 atoms, spin-polarised, light settings): 45 s (960 k-points) and 46 s (864 k-points) on 4 vCPUs (Intel Xeon).", "r²SCAN single point with band energies (4 atoms, 5,760 k-points, bands at 876 k-points, spin-polarised): 10 s on 16 vCPUs (AMD EPYC).", "Together these used 61 vCPU-minutes."]}}